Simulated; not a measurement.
{"formula": "HoBi(AsO4)2", "space_group": "I-4m2", "property": "relaxed structure and formation energy", "method": {"name": "r²SCAN", "program": "Our DFT code, and our DFT code for spin–orbit coupling", "known_error": "On compounds of trivalent lanthanides with 4f in the core in our tests, it missed measured volumes by 1.5% and five formation enthalpies by 0.1 eV per atom on average. Its competing phases and elements may have used any of our builds. Put on one zero, their energies agreed within 0.13 meV per atom in nine of ten, but about one magnetic run in fifty ended in another state."}, "notes": ["A learned potential took the relaxation's first steps, and DFT finished it. No distortion of lower symmetry was looked for, except any that an order of spins or orbitals brings, so the crystal may be unstable against one.", "The values with spin–orbit coupling rest on a further run, with no atom moved. All the others leave it out. In our tests on four compounds of Pb, formation energies lay 0.12 eV per atom below measured enthalpies on average without the coupling, and 0.03 below with it.", "The hull is built from a list of measured and predicted phases of these elements, in the same method. Most of those were relaxed by a learned potential and then loosely by DFT, which in a few left the potential's cell as it was.", "A label such as As1 counts that element's sites, in the structure's order.", "Our list of phases has no other structure of this formula, so none was compared.", "Ho is calculated as trivalent, with its 4f electrons held in the core, so their moment and levels are left out. Its PAW file is pslibrary's, regenerated with an added f projector that was set by agreement with VASP.", "The gap in r²SCAN is usually too narrow, but the 4f levels that are left out, above all Pr's and Tb's, can really lie inside a wide gap, and make the real one narrower still.", "With spin–orbit coupling a gap in r²SCAN is usually too narrow, so it needn't be nearer the real one than the gap without."], "values": {"formation_energy_eV_per_atom": -2.023, "energy_above_hull_meV_per_atom": 16, "band_gap_eV": 3.88, "gap_is_direct": true, "least_direct_gap_eV": 3.88, "density_g_per_cm3": 6.66, "volume_Å3_per_atom": 13.55, "magnetic_order_without_4f_moments": "none", "formation_energy_with_spin_orbit_eV_per_atom": -1.974, "band_gap_with_spin_orbit_eV": 3.34, "least_direct_gap_with_spin_orbit_eV": 3.4, "dimensions_of_bonding": 3, "is_polar": false, "nearest_neighbours_Å": {"As–O": 1.69, "Ho–O": 2.32, "Bi–O": 2.36}, "neighbours": {"Ho": "8 O (4 at 2.32 and 4 at 2.41 Å) [distorted HoO₈ triangular dodecahedron]", "Bi": "8 O (4 at 2.36 and 4 at 2.49 Å)", "As1": "4 O at 1.69 Å [AsO₄ tetrahedron, angles 96 to 116°]", "As2": "4 O at 1.69 Å [AsO₄ tetrahedron, angles 102 to 113°]", "O1": "1 As at 1.69 Å, 1 Bi at 2.36 Å and 1 Ho at 2.41 Å", "O2": "1 As at 1.69 Å, 1 Ho at 2.32 Å and 1 Bi at 2.49 Å"}, "shortest_distances_of_other_pairs_Å": {"Ho–Bi": 3.91}, "lowest_mixture_of_other_formulas": [{"formula": "BiAsO4", "space_group": "I4_1/a", "share_of_atoms": 0.5, "formation_energy_eV_per_atom": -1.43, "structure_is_from": "the Materials Project"}, {"formula": "HoAsO4", "space_group": "I4_1/amd", "share_of_atoms": 0.5, "formation_energy_eV_per_atom": -2.648, "structure_is_from": "the Materials Project"}], "energy_above_that_mixture_meV_per_atom": 16}, "structure": {"cell": {"a": 7.155, "c": 6.353}, "sites": [["Ho", "2a", 0, 0, 0], ["Bi", "2c", 0, 0.5, 0.25], ["As", "2b", 0, 0, 0.5], ["As", "2d", 0, 0.5, 0.75], ["O", "8i", 0.1761, 0, 0.6774], ["O", "8i", 0.3161, 0, 0.0826]], "relaxed_in": "r²SCAN", "before_relaxation": {"source": "a calculated one, made by putting other elements into a structure from the Materials Project or the Crystallography Open Database and relaxing it with the learned potential PET-OMat", "space_group": "I-4m2", "cell": {"a": 7.274, "c": 6.405}, "sites": [["Ho", "2a", 0, 0, 0], ["Bi", "2c", 0, 0.5, 0.25], ["As", "2b", 0, 0, 0.5], ["As", "2d", 0, 0.5, 0.75], ["O", "8i", 0.1756, 0, 0.6808], ["O", "8i", 0.3165, 0, 0.0792]]}}, "notes_on_the_results": {"notes": ["Through its 8 O, Ho shares edges with 4 Bi and 2 As, and corners with 4 As. Through its 8 O, Bi shares edges with 4 Ho and 2 As, and corners with 4 As. Through its 4 O, As1 shares edges with 2 Ho, and corners with 4 Bi. Through its 4 O, As2 shares edges with 2 Bi, and corners with 4 Ho.", "The formation energy is relative to hcp Ho (with weak ferromagnetic 5d moments in r²SCAN; another order or stacking of that metal may lie slightly lower), rhombohedral Bi, black As (not its usual form) and O₂ molecules.", "Formation energies here have false steps from one lanthanide to the next. In our tests against measurement, and relative to La₂O₃, the sesquioxides in plain r²SCAN are bound too weakly by 0.4 eV for each Pr, 0.25 for Nd and 0.1 for Sm, and too strongly for Tb to Tm. The steps are smaller in alloys. The energy above the hull mostly cancels these steps. These calculations overstate the lanthanides' contraction. In our r²SCAN tests against measured cells, insulators' volumes were typically 2% too large with Pr or Nd and 1 to 2% too small with Dy to Tm, against 0.5% too large with Y, La or Lu.", "No moments survive from a start with parallel spins.", "The band gap is direct, at the zone-boundary point k = (0.5, 0.5, 0). Here k is in the reciprocal axes of the conventional cell.", "The earlier builds can't add it with PAW files that hold 4f electrons in the core. The two runs' gaps are 3.33 eV with the coupling and 3.87 eV without it, and the gap that is given adds that change to the ground state's own."]}, "run_times": {"relaxation_and_ground_state": ["The learned potential PET-OMat, first guess at the structure, which DFT may not use (12 atoms): 8 s on 4 vCPUs (Intel Xeon).", "Our DFT code, r²SCAN single point, 2 runs (12 atoms): 8 s (4×4×4 k-mesh, spin-polarised) and 50 s (256 k-points) on 4 vCPUs (AMD EPYC).", "Our DFT code, r²SCAN relaxation (12 atoms, 4×4×4 k-mesh, 6 steps): 4 s on one H100 GPU.", "Our DFT code, r²SCAN single point with band energies, 2 runs (12 atoms, 4×4×4 k-mesh): 10 s (bands at 60 k-points) and 15 s (bands at 27 k-points) on 4 vCPUs.", "Our DFT code, r²SCAN single point with band energies (12 atoms, 32 k-points, bands at 8 k-points): 21 s on 4 vCPUs (Intel Xeon).", "Our DFT code, r²SCAN+SOC single point with band energies (12 atoms, 32 k-points, bands at 8 k-points, with a search for the band edges over many further k-points): 2.3 min on 4 vCPUs (Intel Xeon).", "Together these used 17 vCPU-minutes and 4 s of an H100."]}}